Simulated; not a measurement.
{"formula": "Tb2RuGe2", "space_group": "C2/m", "property": "orbital make-up of the electronic states", "method": {"name": "r²SCAN, with Löwdin's projections of the states", "program": "our DFT code", "known_error": "In our tests on 61 crystals, our DFT code and VASP agreed within 0.05 eV on a centre and 1 point on a share nine times in ten, but another choice of orbitals often changes a share by 10 to 60% of itself, and typically moves a centre by 0.1 eV, or by 0.3 for an early metal's d and 0.7 for a metal's p."}, "notes": ["Our DFT code projects the states on free atoms' orbitals, made orthogonal by Löwdin's method, and our own script averages over energy, so counts and shares are approximate.", "A shell's centre is the mean energy of the middle 80% of its filled states, over all its element's atoms, and its marks are the means around their 10% and 90% points. Its count includes its share of the bonds, so a formally empty shell has one too.", "Energies are from the Fermi level, and states are counted down to −12 eV, or −17 for Tb 5d, Ge 4s and Ge 4p. A shell may have gaps between its marks, so its centre is a mean and needn't be a level. Weight in a distant band can pull a mark far out, and the centre too.", "Densities of states are of both spins, and are converged to about 5%, except beside narrow peaks and in dips. Those at the Fermi level are averaged over about 0.1 eV, so beside a steep edge they take in its tail.", "The rest of the states lies in shells that aren't named, such as most elements' outer s, or in no orbital, as between the atoms. Most metals' empty p shells aren't projected on, so their neighbours' counts and shares take in part of that weight.", "The d shell of Tb is wide enough to take in part of the neighbours' states, so its weight in the filled states and at the Fermi level can be too high.", "The remaining notes are on the crystal's structure and ground state.", "Tb is calculated as trivalent, with its 4f electrons held in the core, so their moment and levels are left out. Its PAW file is pslibrary's, regenerated with an added f projector that was set by agreement with VASP."], "values": {"filled_shells": {"Tb 5d": {"electrons_per_atom": 2.1, "centre_eV": -2.33, "lower_mark_eV": -7.2, "upper_mark_eV": -0.4}, "Ru 4d": {"electrons_per_atom": 7.4, "centre_eV": -2.27, "lower_mark_eV": -4.3, "upper_mark_eV": -0.8}, "Ge 4s": {"electrons_per_atom": 1.3, "centre_eV": -8.95, "lower_mark_eV": -10.2, "upper_mark_eV": -5.6}, "Ge 4p": {"electrons_per_atom": 2.9, "centre_eV": -2.95, "lower_mark_eV": -5.1, "upper_mark_eV": -1.0}}, "states_at_the_fermi_level_per_eV_per_atom": 0.55, "mean_states_per_eV_per_atom_in_ranges_from_the_fermi_level": {"−1.5 to 0 eV": 0.71, "−0.3 to 0 eV": 0.4, "0 to 0.3 eV": 0.61, "0 to 1.5 eV": 0.55}, "shares_at_the_fermi_level_percent": {"Tb 5d": 53, "Ru 4d": 24, "Ge 4p": 16, "Ge 4s": 1, "the rest": 5}, "states_at_the_fermi_level_per_eV_per_atom_of_its_element": {"Tb 5d": 0.73, "Ru 4d": 0.66, "Ge 4s": 0.018, "Ge 4p": 0.23}}, "structure": {"cell": {"a": 10.789, "b": 4.281, "c": 10.216, "beta": 118.58}, "sites": [["Tb", "4i", 0.0003, 0, 0.1726], ["Tb", "4i", 0.184, 0, 0.6113], ["Ru", "4i", 0.2712, 0, 0.1269], ["Ge", "4i", 0.3528, 0, 0.9347], ["Ge", "4i", 0.4897, 0, 0.6248]], "relaxed_in": "r²SCAN", "starting_structure": "a measured one from the Crystallography Open Database"}, "ground_state": {"method": "r²SCAN", "program": "our DFT code", "energy_above_hull_meV_per_atom": 10, "magnetic_order_without_4f_moments": "none"}, "notes_on_the_results": {"notes": ["Within 1.5 eV of the Fermi level the density of states, per eV and atom and averaged over about 0.1 eV, is highest (0.94) at −1.20 eV. Within 1.5 eV of the Fermi level it is lowest (0.34) at −0.20 eV."]}, "run_times": {"this_property": ["Our DFT code, r²SCAN single point with density of states (10 atoms, 9×9×9 k-mesh, 17×17×17 k-mesh for the density of states): 2.4 min on 16 vCPUs (AMD EPYC)."]}}